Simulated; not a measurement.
{"formula": "Ni5As4", "space_group": "C2/m", "property": "optical response and colour of a metal", "method": {"name": "r²SCAN", "program": "dft", "known_error": "In our tests on 21 metals, its reflectance near 633 nm missed the measured one by 4 percentage points in the median, but by 19 to 28 in copper, TiN and AuAl₂, and in an earlier test by 38 in VN."}, "notes": ["The spectrum is that of independent particles, without local fields or spin–orbit coupling. The free electrons' damping isn't calculated, but taken as 0.1 eV. The transitions between bands are smeared by 0.1 eV, and their lifetimes, which would smooth peaks and dips, are left out.", "A reflectance is a flat surface's at normal incidence, and the colour is that of its mirror reflection in daylight. They and ε are means over polarisations. The film is free-standing and has that mean ε, and the sunlight is AM1.5G. The sphere is far smaller than the wavelength, and a value for a range is a mean over photon energy.", "The lowest plasmon is taken as the first energy at which ε₁ rises through zero with an ε₂ under 2, or under 5 if that zero is sharp. The strongest peak of energy loss can lie far higher. Over 8 eV ε₁ often grazes zero, so the plasmon can be many eV wide, and another zero could have counted. Its energy hasn't been tested against measurement."], "structure": {"cell": {"a": 12.163, "b": 3.521, "c": 8.128, "beta": 131.78}, "sites": [["Ni", "2a", 0, 0, 0], ["Ni", "4i", 0.3054, 0, 0.9055], ["Ni", "4i", 0.4204, 0, 0.7152], ["As", "4i", 0.0753, 0, 0.7923], ["As", "4i", 0.2495, 0, 0.3343]], "relaxed_in": "r²SCAN", "starting_structure": "a calculated one from the Alexandria database"}, "values": {"unscreened_plasma_energy_of_free_electrons_eV": 3.94, "least_unscreened_plasma_energy_over_polarisations_eV": 3.21, "polarisation_of_plasmon_and_onset": "in the direction in which the crystal conducts best", "lowest_plasmon_eV": 19.62, "interband_onset_eV": null, "reflectance_percent": {"450 nm": 49, "550 nm": 56, "633 nm": 61, "650 nm": 61}, "permittivity_at_633_nm": {"ε1": -7.2, "ε2": 17}, "interband_ε2": {"0.5 eV": 93, "0.75 eV": 57, "1 eV": 42, "1.25 eV": 30, "1.5 eV": 25, "2 eV": 17, "3 eV": 12, "5 eV": 7.8}, "plasmonic_quality_−ε1/ε2_at_633_nm": 0.42, "colour_CIELAB": {"L*": 80, "a*": 1, "b*": 7, "C*": 7}, "sunlight_absorbed_by_an_opaque_piece_percent": 37, "daylight_through_a_10_nm_film_percent": 29, "width_of_hyperbolic_range_eV": 0.0, "absorption_of_a_small_sphere_in_water_um2_per_um3": {"400 to 700 nm": 19, "700 to 1350 nm": 4.8}, "mean_interband_ε2_from_800_to_2500_nm": 46}, "ground_state": {"method": "r²SCAN", "program": "dft", "energy_above_hull_meV_per_atom": 98, "magnetic_order": "none"}, "notes_on_the_results": {"notes": ["The free electrons' plasma energy is 3.94 eV (4.6 along b, 3.9 along a and 3.2 perpendicular to the ab plane). The plasmon is given for light polarised in the direction in which the crystal conducts best. That polarisation's ε₁ first rises through zero at 7.94 eV, but with an ε₂ of 3.3 that is too damped to count as a plasmon. With such a loss a zero counts only if its width is under a fifth of its energy, and this one's width is 3.22 eV. The lowest zero that is sharp, or has little loss, is the plasmon at 19.62 eV.", "For light polarised in the direction in which the crystal conducts best, the ε₂ of the transitions between bands is already over 1 at 0.3 eV, the lowest energy that is looked at, so no onset is given. A clear window, in which it stays under 1 just above the plasmon, is looked for only where the plasmon lies under 5 eV.", "At 633 nm, depending on the polarisation, the reflectance runs from 56 to 64%, a contrast of 8 points.", "The absorption of a small sphere of it in water has no strong, clear peak between 0.5 and 5 eV, but rises to 61 μm² per μm³ by 5 eV. The sphere's plasmon needs ε₁ near −3.5 and a small ε₂.", "From 2.60 eV to 5.41 eV, ε₁ is negative for one polarisation and positive for another, and that is the widest of several such stretches. But to count as hyperbolic it has to be larger in size than ε₂ in both, and no such range is 0.05 eV wide. Within that stretch it comes nearest at 4.68 eV, where ε is −2.6 + 6.7i along b and 1.5 + 8.9i at 3° from c.", "The remaining notes are on the crystal's structure and ground state.", "Another structure of this formula, one built by analogy with a form of Ni₅P₄, in space group P6_3mc, lies 44 meV per atom below the crystal."]}, "run_times": {"this_property": ["r²SCAN single point with independent-particle optics (9 atoms, 480 k-points, 240-point k-mesh for the optics, 142 bands, k·p interpolation between the k-points): 4.6 min on 4 vCPUs (Intel Xeon)."]}}